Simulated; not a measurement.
{"formula": "CoTiSe4", "space_group": "P2/m", "property": "optical response and colour of a metal", "method": {"name": "r²SCAN+rVV10", "program": "dft", "known_error": "In our tests on 21 metals, its reflectance near 633 nm missed the measured one by 4 percentage points in the median, but by 19 to 28 in copper, TiN and AuAl₂, and in an earlier test by 38 in VN."}, "notes": ["The spectrum is that of independent particles, without local fields or spin–orbit coupling. The free electrons' damping isn't calculated, but taken as 0.1 eV. The transitions between bands are smeared by 0.1 eV, and their lifetimes, which would smooth peaks and dips, are left out.", "A reflectance is a flat surface's at normal incidence, and the colour is that of its mirror reflection in daylight. They and ε are means over polarisations. The film is free-standing and has that mean ε, and the sunlight is AM1.5G. The sphere is far smaller than the wavelength, and a value for a range is a mean over photon energy.", "Local fields would change ε most for light polarised perpendicular to its layers.", "The lowest plasmon is taken as the first energy at which ε₁ rises through zero with an ε₂ under 2, or under 5 if that zero is sharp. The strongest peak of energy loss can lie far higher. Over 8 eV ε₁ often grazes zero, so the plasmon can be many eV wide, and another zero could have counted. Its energy hasn't been tested against measurement."], "structure": {"cell": {"a": 5.747, "b": 3.451, "c": 6.17, "beta": 91.2}, "sites": [["Co", "1a", 0, 0, 0], ["Ti", "1e", 0.5, 0.5, 0], ["Se", "2m", 0.3187, 0, 0.7485], ["Se", "2n", 0.1498, 0.5, 0.2342]], "relaxed_in": "r²SCAN+rVV10", "starting_structure": "a calculated one from the Alexandria database"}, "values": {"unscreened_plasma_energy_of_free_electrons_eV": 2.71, "least_unscreened_plasma_energy_over_polarisations_eV": 1.05, "polarisation_of_plasmon_and_onset": "in the direction in which the crystal conducts best", "lowest_plasmon_eV": 20.63, "interband_onset_eV": null, "reflectance_percent": {"450 nm": 41, "550 nm": 42, "633 nm": 41, "650 nm": 42}, "permittivity_at_633_nm": {"ε1": 7.0, "ε2": 12}, "interband_ε2": {"0.5 eV": 15, "0.75 eV": 13, "1 eV": 12, "1.25 eV": 15, "1.5 eV": 16, "2 eV": 12, "3 eV": 10, "5 eV": 5.9}, "colour_CIELAB": {"L*": 70, "a*": -1, "b*": 1, "C*": 1}, "sunlight_absorbed_by_an_opaque_piece_percent": 57, "daylight_through_a_10_nm_film_percent": 34, "width_of_hyperbolic_range_eV": 0.32, "absorption_of_a_small_sphere_in_water_um2_per_um3": {"400 to 700 nm": 14, "700 to 1350 nm": 5.3}, "mean_interband_ε2_from_800_to_2500_nm": 14}, "ground_state": {"method": "r²SCAN+rVV10", "program": "dft", "energy_above_hull_meV_per_atom": 94, "magnetic_order": "none"}, "notes_on_the_results": {"notes": ["The free electrons' plasma energy is 2.71 eV (3.9 along b, 2.4 along a and 1.1 perpendicular to the ab plane). The plasmon is given for light polarised in the direction in which the crystal conducts best. That polarisation's ε₁ first rises through zero at 1.02 eV, but with an ε₂ of 9.7 that is too damped to count as a plasmon. The lowest zero that is sharp, or has little loss, is the plasmon at 20.63 eV.", "Up to 8 eV, the mean ε₂ of the transitions between bands has a local peak of 15 at 1.4 eV. For light polarised in the direction in which the crystal conducts best, the ε₂ of the transitions between bands is already over 1 at 0.3 eV, the lowest energy that is looked at, so no onset is given. A clear window, in which it stays under 1 just above the plasmon, is looked for only where the plasmon lies under 5 eV.", "At 633 nm, depending on the polarisation, the reflectance runs from 36 to 45%, a contrast of 9 points.", "The absorption of a small sphere of it in water has no strong, clear peak between 0.5 and 5 eV, but rises to 79 μm² per μm³ by 5 eV. The sphere's plasmon needs ε₁ near −3.5 and a small ε₂.", "From 0.50 eV to 0.82 eV the crystal is hyperbolic: ε₁ is negative for one polarisation and positive for another, and in both larger in size than ε₂. The loss matters least at 0.61 eV, where ε is −34 + 22i along b and 7.8 + 6.1i along c. Its lower end is set by the positive ε₁, and just beyond it ε is 7.2 + 7.2i at 15° from c. Its upper end is set by the negative ε₁, and just beyond it ε is −11 + 11i along b."]}, "run_times": {"this_property": ["r²SCAN+rVV10 single point with independent-particle optics (6 atoms, 504 k-points, 252-point k-mesh for the optics, 93 bands, k·p interpolation between the k-points): 1.7 min on 4 vCPUs (Intel Xeon)."]}}